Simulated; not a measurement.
{"material": "amorphous Si₀.₉Sn₀.₁O₂ on monolayer MoSe₂", "family": "amorphous insulators on monolayer channels", "design": {"channel": "MoSe2", "host": "Si", "guest": "Sn", "share": 0.1, "nitrogen": 0}, "what": "one periodic stack of amorphous Si₀.₉Sn₀.₁O₂ and monolayer MoSe₂, with two interfaces", "formula": "Mo12Sn5H8O96Se24Si41", "method": "A stack is periodic, with one perfect trigonal prismatic sheet of 12 formula units between the two faces of a film of the insulator. The film was melted and quenched alone by the learned potential PET-MAD, with every mass set to 25 u, and four hydrogens on each face, which extra anions balance (two H₂O in an oxide). Restraints kept it within 21 Å, the anions apart, and each hydrogen on an anion near its face. That potential, with D3's dispersion, laid the sheet on the film and set the stack's height. Then r²SCAN+rVV10 relaxed its atoms for up to about eight steps at Γ, and r²SCAN at one other k-point lined up the sheet and the film's middle by the potentials at their atoms. The insulator's edges are medians over 6 cells of the glass alone, which PET-MAD quenched and r²SCAN relaxed. They are from PBE0 with 1/ε∞ of exact exchange, in one snapshot of PET-MAD's zero-point and 300 K vibrations. The sheet is cut from the 2H crystal, as r²SCAN+rVV10 relaxes that. Its edges are the free sheet's in HSE06, each moved as spin–orbit coupling moves r²SCAN's. The code is our DFT code, but for the crystal, the spin–orbit shifts and the glass's ε∞, which are VASP's.", "check_against_measurements": {"summary": "This method failed its check, against 20 barriers for holes by photoemission on MoS₂ and WS₂ of one or more layers. A change of insulator was 1.31 eV off (root mean square), where 0.5 was allowed and predicting no change gives 1.28. The values were 1.0 eV off, and the worst, one each of TiO₂ and ZnO, 2.5 eV. Three changes of channel on silica were 0.95 eV off, against 0.57. Six conduction edges by internal photoemission were from 0.4 eV too low to 1.4 eV too high. These figures are from before hydrogen was tethered to the anions in the melt. The channel's gap, which the barrier for electrons subtracts, is unchecked, as are the density, the permittivity and the bonds.", "properties": {}}, "caveats": ["The barriers rest on the dipoles of the film's faces, which the potential and the assumed amount of hydrogen set, and the standard errors leave that out. The potential feels no long-range field, and nothing keeps a film unpolarised. So a stack's barriers are for the film's middle, between faces whose own can differ by 2 eV. An insulator that is grown on a sheet may meet it quite differently, and its screening of the sheet's gap isn't included.", "A stack has a gap if r²SCAN gives it over 0.3 eV at its one k-point. The others are averaged in, and the mean is unsound if they are the majority.", "By our own rule, a cell is partly crystallised if its cations' strongest Bragg peak is over half a perfect crystal's. Glassy ones have 0.15 to 0.4 of it, and some lie between.", "The hybrid's gaps of these glasses can miss those of real films by about 2 eV either way. Silica's is 9.9 eV against a measured 8.9 (Afanas'ev and Stesmans, 2000).", "The quick quench leaves defects in some films, such as molecules of water, or silicon with under four anions."], "this_stack": {"electron_barrier_ev": null, "hole_barrier_ev": null, "r2scan_gap_at_one_k_point_ev": 0.031}, "mean_of_all_stacks": {"electron_barrier_ev": null, "hole_barrier_ev": null, "percent_with_a_gap": 43.75}, "partly_crystallised": false, "strongest_bragg_peak_of_the_cations": 0.195, "closest_pair_across_without_hydrogen": {"atoms": "Se–O", "angstrom": 2.82}, "hydrogens_on_no_anion": 0, "oxygens_with_two_or_more_hydrogens": 1, "silicons_with_under_four_anions": 0, "quench_ps": 13.8, "structure_from_learned_potential": {"lattice_angstrom": [[11.46, 0.0, 0.0], [-5.73, 9.924, 0.0], [0.0, 0.0, 29.073]], "sites_fractional": [["Mo", 0.1543, 0.6606, 0.0553], ["Se", 0.8218, 0.3269, 0.9986], ["Se", 0.8207, 0.3274, 0.1128], ["Mo", 0.3207, 0.9935, 0.0554], ["Se", 0.9871, 0.6601, 0.9985], ["Se", 0.9872, 0.6598, 0.1121], ["Mo", 0.1544, 0.1607, 0.0557], ["Se", 0.8185, 0.824, 0.9996], ["Se", 0.8205, 0.8281, 0.1122], ["Mo", 0.3208, 0.4939, 0.0556], ["Se", 0.988, 0.1625, 0.9997], ["Se", 0.9872, 0.1602, 0.1126], ["Mo", 0.4867, 0.8267, 0.055], ["Se", 0.1542, 0.4938, 0.9986], ["Se", 0.1551, 0.4953, 0.1126], ["Mo", 0.488, 0.3271, 0.056], ["Se", 0.1532, 0.9932, 0.9987], ["Se", 0.1543, 0.9942, 0.1122], ["Mo", 0.6527, 0.659, 0.0562], ["Se", 0.3214, 0.327, 0.9989], ["Se", 0.3209, 0.3273, 0.1126], ["Mo", 0.8204, 0.9935, 0.0554], ["Se", 0.4874, 0.6598, 0.9984], ["Se", 0.4861, 0.6609, 0.1125], ["Mo", 0.6551, 0.1605, 0.0558], ["Se", 0.3204, 0.8274, 0.998], ["Se", 0.3206, 0.8272, 0.1122], ["Mo", 0.8206, 0.4932, 0.0556], ["Se", 0.4891, 0.1608, 0.9994], ["Se", 0.4873, 0.1595, 0.1127], ["Mo", 0.9868, 0.8264, 0.0557], ["Se", 0.654, 0.4935, 0.999], ["Se", 0.6545, 0.4934, 0.113], ["Mo", 0.9881, 0.3284, 0.0561], ["Se", 0.6546, 0.9938, 0.9983], ["Se", 0.6532, 0.9922, 0.1119], ["O", 0.4927, 0.5955, 0.535], ["O", 0.8461, 0.6628, 0.3693], ["Sn", 0.0573, 0.6015, 0.3233], ["Si", 0.7315, 0.1049, 0.4126], ["O", 0.7841, 0.9886, 0.5578], ["Si", 0.7194, 0.7229, 0.809], ["O", 0.8287, 0.8131, 0.8489], ["Si", 0.9869, 0.147, 0.3695], ["O", 0.6309, 0.9586, 0.3884], ["O", 0.3941, 0.1672, 0.8185], ["O", 0.8316, 0.2457, 0.842], ["Si", 0.4394, 0.6989, 0.5213], ["O", 0.8361, 0.7168, 0.2084], ["Si", 0.9973, 0.168, 0.638], ["O", 0.1355, 0.2739, 0.3526], ["O", 0.2955, 0.8956, 0.8422], ["O", 0.0263, 0.1521, 0.4985], ["Si", 0.9888, 0.3213, 0.7204], ["O", 0.2608, 0.3741, 0.5588], ["Si", 0.6122, 0.9073, 0.2473], ["Si", 0.8114, 0.725, 0.5921], ["O", 0.7265, 0.7885, 0.6144], ["Si", 0.8249, 0.9431, 0.8685], ["O", 0.7542, 0.5719, 0.6075], ["Si", 0.4995, 0.3873, 0.3356], ["O", 0.9641, 0.9067, 0.4744], ["O", 0.4732, 0.2298, 0.4357], ["O", 0.1708, 0.8607, 0.4834], ["O", 0.5519, 0.1108, 0.8462], ["O", 0.6965, 0.3183, 0.4868], ["O", 0.9364, 0.0551, 0.3226], ["Si", 0.6869, 0.9826, 0.5139], ["O", 0.1982, 0.9524, 0.6481], ["O", 0.1313, 0.8355, 0.1995], ["O", 0.7841, 0.7507, 0.2936], ["O", 0.4475, 0.8288, 0.2446], ["O", 0.668, 0.0527, 0.2225], ["O", 0.2696, 0.5381, 0.3943], ["Si", 0.0765, 0.599, 0.7591], ["O", 0.7474, 0.0635, 0.7736], ["O", 0.1692, 0.6548, 0.4408], ["Si", 0.6354, 0.2967, 0.4368], ["O", 0.8738, 0.1838, 0.3831], ["O", 0.8428, 0.2824, 0.7025], ["O", 0.991, 0.2654, 0.7727], ["O", 0.9005, 0.6025, 0.2885], ["O", 0.0087, 0.2646, 0.5969], ["Si", 0.382, 0.5569, 0.3591], ["O", 0.936, 0.5407, 0.7887], ["O", 0.6655, 0.11, 0.5365], ["O", 0.9433, 0.6365, 0.4497], ["O", 0.9405, 0.967, 0.2406], ["O", 0.5056, 0.7072, 0.3523], ["O", 0.7427, 0.6787, 0.4495], ["O", 0.6724, 0.368, 0.815], ["O", 0.3421, 0.0712, 0.9055], ["O", 0.6646, 0.9003, 0.8731], ["Si", 0.5334, 0.786, 0.8429], ["Si", 0.8078, 0.6042, 0.4228], ["O", 0.0836, 0.4847, 0.7284], ["O", 0.6403, 0.4928, 0.3128], ["Si", 0.2456, 0.9549, 0.5288], ["O", 0.5942, 0.3394, 0.65], ["Si", 0.6531, 0.9094, 0.7585], ["O", 0.9635, 0.8177, 0.6122], ["O", 0.8418, 0.0453, 0.6448], ["O", 0.2154, 0.1224, 0.4558], ["O", 0.3814, 0.0072, 0.2689], ["O", 0.3734, 0.0963, 0.5126], ["Si", 0.532, 0.9364, 0.6673], ["O", 0.8141, 0.7338, 0.5364], ["Si", 0.7518, 0.2722, 0.532], ["Sn", 0.1926, 0.7871, 0.6664], ["Si", 0.8076, 0.8006, 0.4883], ["O", 0.702, 0.446, 0.4123], ["Si", 0.0977, 0.9666, 0.6123], ["O", 0.9002, 0.9862, 0.9185], ["O", 0.4883, 0.2405, 0.3428], ["Si", 0.8719, 0.1643, 0.8056], ["Si", 0.087, 0.698, 0.476], ["O", 0.583, 0.9017, 0.6201], ["O", 0.447, 0.4601, 0.3702], ["Sn", 0.0749, 0.3183, 0.5333], ["O", 0.297, 0.494, 0.309], ["Si", 0.2544, 0.7378, 0.8463], ["O", 0.3576, 0.3119, 0.2979], ["O", 0.414, 0.8677, 0.3333], ["O", 0.5095, 0.403, 0.577], ["Si", 0.2196, 0.3309, 0.3056], ["O", 0.6087, 0.8988, 0.7071], ["O", 0.6498, 0.9233, 0.3012], ["O", 0.5249, 0.8477, 0.794], ["O", 0.282, 0.8641, 0.5618], ["Si", 0.7754, 0.4885, 0.7793], ["O", 0.3877, 0.7347, 0.8664], ["Si", 0.1995, 0.6995, 0.5657], ["Si", 0.3881, 0.0525, 0.854], ["O", 0.7374, 0.4461, 0.7277], ["O", 0.5705, 0.6677, 0.8334], ["Si", 0.4138, 0.4309, 0.5433], ["Si", 0.3552, 0.8562, 0.2813], ["O", 0.6797, 0.8246, 0.2242], ["Si", 0.7344, 0.9337, 0.6092], ["O", 0.051, 0.2566, 0.6854], ["Si", 0.2427, 0.5656, 0.4482], ["O", 0.7512, 0.6116, 0.7928], ["O", 0.9109, 0.3354, 0.5237], ["O", 0.1972, 0.661, 0.7982], ["O", 0.392, 0.664, 0.4675], ["O", 0.1522, 0.9953, 0.5592], ["O", 0.7294, 0.8231, 0.7678], ["Si", 0.6417, 0.4124, 0.6014], ["O", 0.198, 0.7449, 0.2799], ["Si", 0.0331, 0.0677, 0.281], ["O", 0.7145, 0.8651, 0.485], ["O", 0.7133, 0.3429, 0.5732], ["Si", 0.7926, 0.6261, 0.3173], ["O", 0.1558, 0.4293, 0.475], ["O", 0.6686, 0.2014, 0.4046], ["O", 0.1215, 0.2298, 0.2651], ["Sn", 0.3364, 0.1177, 0.3049], ["Si", 0.5546, 0.2153, 0.8039], ["Si", 0.8084, 0.8137, 0.2425], ["O", 0.1396, 0.6641, 0.8863], ["O", 0.5698, 0.0893, 0.6658], ["O", 0.5596, 0.1711, 0.7531], ["O", 0.7472, 0.0794, 0.4648], ["Si", 0.3665, 0.2025, 0.4769], ["O", 0.1359, 0.6556, 0.6163], ["Si", 0.5529, 0.8659, 0.3463], ["O", 0.0786, 0.6377, 0.5271], ["O", 0.4085, 0.3498, 0.4958], ["O", 0.3755, 0.8312, 0.677], ["O", 0.0099, 0.0692, 0.4095], ["O", 0.0979, 0.7191, 0.7247], ["Sn", 0.6634, 0.2659, 0.6961], ["O", 0.1434, 0.0266, 0.2987], ["O", 0.5286, 0.8598, 0.5247], ["O", 0.9145, 0.071, 0.8359], ["Si", 0.0546, 0.0658, 0.4629], ["O", 0.0821, 0.0909, 0.629], ["O", 0.3048, 0.6505, 0.553], ["H", 0.8544, 0.6546, 0.2255], ["H", 0.0389, 0.8151, 0.1986], ["H", 0.1385, 0.7925, 0.2273], ["H", 0.7525, 0.0896, 0.2065], ["H", 0.7395, 0.196, 0.8531], ["H", 0.3745, 0.1645, 0.9124], ["H", 0.9922, 0.0565, 0.9145], ["H", 0.0507, 0.6066, 0.874]]}, "structure_after_r2scan": {"lattice_angstrom": [[11.46, 0.0, 0.0], [-5.73, 9.924, 0.0], [0.0, 0.0, 29.073]], "sites_fractional": [["Mo", 0.1129, 0.6809, 0.056], ["Se", 0.7781, 0.348, 0.9996], ["Se", 0.7786, 0.348, 0.1143], ["Mo", 0.2789, 0.014, 0.0571], ["Se", 0.9449, 0.6806, 0.9989], ["Se", 0.9477, 0.6817, 0.1133], ["Mo", 0.1114, 0.1806, 0.0566], ["Se", 0.7741, 0.8433, 0.0002], ["Se", 0.7792, 0.8484, 0.1138], ["Mo", 0.2783, 0.5147, 0.0569], ["Se", 0.945, 0.1819, 0.9995], ["Se", 0.9442, 0.1804, 0.1138], ["Mo", 0.444, 0.8468, 0.0559], ["Se", 0.1119, 0.5134, 0.9991], ["Se", 0.1115, 0.5149, 0.1139], ["Mo", 0.4448, 0.3484, 0.0581], ["Se", 0.1126, 0.0138, 0.9996], ["Se", 0.1111, 0.0144, 0.1135], ["Mo", 0.6103, 0.6791, 0.0579], ["Se", 0.2792, 0.348, 1.0], ["Se", 0.2765, 0.3475, 0.1145], ["Mo", 0.7782, 0.0138, 0.0562], ["Se", 0.4454, 0.6799, 0.9994], ["Se", 0.4439, 0.6816, 0.1144], ["Mo", 0.6125, 0.1808, 0.0571], ["Se", 0.2784, 0.8483, 0.9986], ["Se", 0.279, 0.8467, 0.1136], ["Mo", 0.7789, 0.5148, 0.057], ["Se", 0.4463, 0.1837, 0.0012], ["Se", 0.4451, 0.18, 0.1148], ["Mo", 0.9443, 0.8471, 0.0564], ["Se", 0.6108, 0.5136, 0.0003], ["Se", 0.6127, 0.5142, 0.1152], ["Mo", 0.9447, 0.3481, 0.0569], ["Se", 0.6116, 0.0146, 0.9988], ["Se", 0.6105, 0.0122, 0.1132], ["O", 0.5032, 0.5907, 0.5377], ["O", 0.8558, 0.6528, 0.368], ["Sn", 0.0751, 0.6156, 0.3159], ["Si", 0.7282, 0.0929, 0.4117], ["O", 0.7901, 0.986, 0.5586], ["Si", 0.7346, 0.7169, 0.809], ["O", 0.8408, 0.8046, 0.85], ["Si", 0.9928, 0.133, 0.3709], ["O", 0.6215, 0.9513, 0.3865], ["O", 0.4103, 0.1583, 0.8202], ["O", 0.8531, 0.2474, 0.8404], ["Si", 0.4452, 0.6878, 0.5214], ["O", 0.8308, 0.7073, 0.2072], ["Si", 0.0073, 0.1594, 0.6376], ["O", 0.1374, 0.2639, 0.3528], ["O", 0.3152, 0.8863, 0.8407], ["O", 0.0226, 0.1435, 0.4968], ["Si", 0.0034, 0.3128, 0.7206], ["O", 0.269, 0.3641, 0.556], ["Si", 0.6271, 0.9114, 0.2455], ["Si", 0.8246, 0.7171, 0.5912], ["O", 0.7401, 0.7837, 0.6115], ["Si", 0.8353, 0.9342, 0.8695], ["O", 0.763, 0.5647, 0.6079], ["Si", 0.5028, 0.382, 0.3349], ["O", 0.981, 0.9024, 0.4764], ["O", 0.4827, 0.2233, 0.4361], ["O", 0.1885, 0.8612, 0.4831], ["O", 0.5727, 0.1024, 0.8432], ["O", 0.7023, 0.3019, 0.4871], ["O", 0.9393, 0.0412, 0.3243], ["Si", 0.6912, 0.972, 0.5136], ["O", 0.2088, 0.9455, 0.6485], ["O", 0.1483, 0.8945, 0.2008], ["O", 0.7827, 0.7402, 0.2942], ["O", 0.4637, 0.843, 0.2383], ["O", 0.7131, 0.0632, 0.2257], ["O", 0.2717, 0.5294, 0.3941], ["Si", 0.0902, 0.5905, 0.7592], ["O", 0.7579, 0.0591, 0.774], ["O", 0.1852, 0.6553, 0.4423], ["Si", 0.6451, 0.2914, 0.4367], ["O", 0.8764, 0.1625, 0.3867], ["O", 0.8562, 0.2725, 0.7025], ["O", 0.006, 0.2531, 0.7716], ["O", 0.9077, 0.6023, 0.2854], ["O", 0.019, 0.2553, 0.5957], ["Si", 0.3817, 0.5503, 0.3574], ["O", 0.951, 0.5326, 0.7894], ["O", 0.6795, 0.103, 0.5408], ["O", 0.9583, 0.6373, 0.449], ["O", 0.9434, 0.954, 0.2421], ["O", 0.5004, 0.7022, 0.3494], ["O", 0.7591, 0.6814, 0.4476], ["O", 0.6863, 0.3611, 0.8135], ["O", 0.3711, 0.0562, 0.9066], ["O", 0.6742, 0.8881, 0.8739], ["Si", 0.545, 0.7743, 0.843], ["Si", 0.8217, 0.6021, 0.4222], ["O", 0.0957, 0.4757, 0.7281], ["O", 0.6466, 0.4824, 0.3128], ["Si", 0.2609, 0.9522, 0.5293], ["O", 0.6062, 0.3345, 0.6523], ["Si", 0.6658, 0.9038, 0.7596], ["O", 0.9761, 0.8082, 0.611], ["O", 0.8511, 0.0385, 0.6451], ["O", 0.2282, 0.1261, 0.4614], ["O", 0.3973, 0.0186, 0.2639], ["O", 0.3905, 0.0943, 0.5142], ["Si", 0.5444, 0.9309, 0.6684], ["O", 0.8249, 0.7209, 0.5354], ["Si", 0.759, 0.2662, 0.5336], ["Sn", 0.2036, 0.7813, 0.6676], ["Si", 0.8245, 0.7956, 0.4884], ["O", 0.7136, 0.4434, 0.4153], ["Si", 0.1091, 0.9581, 0.612], ["O", 0.9102, 0.9814, 0.9195], ["O", 0.4869, 0.2342, 0.3443], ["Si", 0.8856, 0.1572, 0.8054], ["Si", 0.101, 0.6985, 0.4761], ["O", 0.5905, 0.8894, 0.6211], ["O", 0.4521, 0.4583, 0.3685], ["Sn", 0.0846, 0.3105, 0.5322], ["O", 0.2943, 0.4841, 0.3083], ["Si", 0.2683, 0.7274, 0.8456], ["O", 0.3615, 0.3073, 0.2968], ["O", 0.4123, 0.8638, 0.3273], ["O", 0.5138, 0.3964, 0.5811], ["Si", 0.22, 0.3211, 0.3055], ["O", 0.6208, 0.893, 0.7078], ["O", 0.652, 0.9211, 0.3002], ["O", 0.5374, 0.8392, 0.7945], ["O", 0.2961, 0.8595, 0.5619], ["Si", 0.792, 0.4834, 0.7793], ["O", 0.3983, 0.7194, 0.866], ["Si", 0.2089, 0.6953, 0.5659], ["Si", 0.4094, 0.0418, 0.8536], ["O", 0.7601, 0.4419, 0.7268], ["O", 0.5842, 0.6578, 0.8324], ["Si", 0.4259, 0.426, 0.5445], ["Si", 0.3656, 0.8638, 0.2739], ["O", 0.6808, 0.8153, 0.2244], ["Si", 0.7428, 0.926, 0.6105], ["O", 0.0645, 0.2502, 0.684], ["Si", 0.2498, 0.5581, 0.4481], ["O", 0.7681, 0.6073, 0.7913], ["O", 0.9181, 0.3274, 0.5269], ["O", 0.2125, 0.6516, 0.7969], ["O", 0.4006, 0.6473, 0.4678], ["O", 0.1647, 0.9895, 0.5591], ["O", 0.7451, 0.8203, 0.7686], ["Si", 0.6483, 0.4061, 0.6032], ["O", 0.2073, 0.7557, 0.2695], ["Si", 0.0353, 0.056, 0.2821], ["O", 0.7352, 0.8651, 0.4876], ["O", 0.7164, 0.3355, 0.5736], ["Si", 0.7979, 0.6178, 0.3162], ["O", 0.1561, 0.4228, 0.4748], ["O", 0.6814, 0.2024, 0.4026], ["O", 0.1225, 0.2172, 0.2657], ["Sn", 0.3407, 0.1137, 0.3033], ["Si", 0.568, 0.2077, 0.8031], ["Si", 0.8075, 0.8027, 0.2428], ["O", 0.1515, 0.6569, 0.8847], ["O", 0.5923, 0.0868, 0.6636], ["O", 0.5679, 0.1652, 0.7514], ["O", 0.7278, 0.0615, 0.4645], ["Si", 0.3825, 0.2009, 0.479], ["O", 0.1478, 0.6519, 0.6168], ["Si", 0.5487, 0.8608, 0.3431], ["O", 0.0866, 0.6376, 0.5277], ["O", 0.4335, 0.3509, 0.4974], ["O", 0.3875, 0.8324, 0.6788], ["O", 0.0287, 0.0603, 0.4096], ["O", 0.106, 0.7087, 0.7245], ["Sn", 0.6788, 0.2596, 0.697], ["O", 0.1471, 0.0167, 0.3011], ["O", 0.5354, 0.8493, 0.5237], ["O", 0.9226, 0.0614, 0.8363], ["Si", 0.0661, 0.0612, 0.4641], ["O", 0.0888, 0.0801, 0.6279], ["O", 0.3083, 0.6399, 0.5518], ["H", 0.8684, 0.6571, 0.2217], ["H", 0.0607, 0.886, 0.2039], ["H", 0.1496, 0.832, 0.2231], ["H", 0.7456, 0.0771, 0.1944], ["H", 0.7621, 0.2006, 0.8526], ["H", 0.4022, 0.1487, 0.9146], ["H", 0.9968, 0.0614, 0.9157], ["H", 0.0633, 0.5967, 0.8724]]}, "definitions": "The barrier for holes is the channel's valence edge less the insulator's, and that for electrons is the insulator's conduction edge less the channel's. By our own rule, the glass's valence edge passes over one filled level for every 20 anions, which in oxides usually puts it 0.2 to 0.7 eV under the highest, and with nitrogen can put it further. Its conduction edge passes over up to as many empty levels that are spread over fewer than ten atoms.", "notes_on_the_results": {"why_null": "Most of this design's stacks have no gap, so charge can cross their interfaces and pin the line-up. The mean barriers are left null, as are those of each stack with no gap."}, "run_times": ["r²SCAN and HSE06 on the channel in our DFT code, 2 runs (3 to 12 atoms): 10 to 58 s each on 16 vCPUs (AMD EPYC).", "melt, quench and vibrations of the glass with PET-MAD, 6 runs (117 atoms): 1,488 to 1,783 s each on 4 vCPUs (Intel Xeon).", "r²SCAN relaxation of the glass in our DFT code, 6 runs (117 atoms): 205 to 580 s each on 16 vCPUs (AMD EPYC, Intel Xeon).", "levels of the glass in our DFT code, once with HSE06 and twice with dielectric-dependent PBE0, 6 runs (117 atoms): 222 to 464 s each on 16 vCPUs (AMD EPYC).", "melt and quench of the film with PET-MAD, 16 runs (150 atoms): 1,483 to 2,950 s each on 4 vCPUs (AMD EPYC, Intel Xeon).", "relaxation of the sheet on the film with PET-MAD and D3, 16 runs (186 atoms): 388 to 868 s each on 4 vCPUs (AMD EPYC, Intel Xeon).", "r²SCAN+rVV10 relaxation of the stack in our DFT code, 16 runs (186 atoms): 90 to 1,015 s each on 16 vCPUs (AMD EPYC, Intel Xeon)."]}